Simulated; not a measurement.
{"formula": "VFe11Si4", "space_group": "R-3m", "property": "electric field gradients and quadrupole couplings", "method": {"name": "r²SCAN", "program": "dft", "known_error": "In our tests on 74 crystals, none a known magnet or with a U, 83 quadrupole couplings lay typically 10% from the measured ones, but small ones can be far off, and in four salts with nearly degenerate d orbitals Fe's Mössbauer splittings were mostly 1.6 to 3 times too large."}, "notes": ["The gradients are for atoms at rest. Vzz is the tensor's principal value of largest size. A coupling is the size of eQVzz/h, for the isotope's tabulated quadrupole moment Q (Stone, IAEA, INDC(NDS)-0833, 2021). A site's number counts its element's sites in the structure's order.", "The gradients are those of the magnetic state, whose order, uneven filling of the orbitals or slight distortion can give a site a gradient or an asymmetry that the structure's symmetry forbids. Where it makes a site's atoms differ, the largest is given. An NQR line leaves out the hyperfine field of that order, which would split it.", "The remaining notes are on the crystal's structure and ground state.", "r²SCAN puts the magnetic metals Cr, Fe and Co too low in energy beside many of their compounds, so one that has been made can seem unstable, most of all where that element is among its competing phases.", "r²SCAN can give a metal moments that are too large, or that the real one lacks, and can choose the wrong order."], "structure": {"cell": {"a": 3.975, "c": 38.851}, "sites": [["V", "3a", 0, 0, 0], ["Fe", "3b", 0, 0, 0.5], ["Fe", "6c", 0, 0, 0.0623], ["Fe", "6c", 0, 0, 0.1879], ["Fe", "6c", 0, 0, 0.25], ["Fe", "6c", 0, 0, 0.3134], ["Fe", "6c", 0, 0, 0.4371], ["Si", "6c", 0, 0, 0.1252], ["Si", "6c", 0, 0, 0.3746]], "relaxed_in": "r²SCAN", "starting_structure": "a guess, made by putting other elements into another crystal's structure, and relaxing or resizing it with learned potentials"}, "values": {"sites": {"V": {"Vzz_1e21_V_per_m2": 0.47, "asymmetry": 0.0, "Vzz_axis": "along c (towards a neighbouring Fe)", "isotope": "51V", "quadrupole_coupling_size_MHz": 0.589, "highest_NQR_line_MHz": 0.126}, "Fe1": {"Vzz_1e21_V_per_m2": -0.31, "asymmetry": 0.0}, "Fe2": {"Vzz_1e21_V_per_m2": 0.29, "asymmetry": 0.0}, "Fe3": {"Vzz_1e21_V_per_m2": -0.51, "asymmetry": 0.0}, "Fe4": {"Vzz_1e21_V_per_m2": 0.56, "asymmetry": 0.0}, "Fe5": {"Vzz_1e21_V_per_m2": -0.76, "asymmetry": 0.0}, "Fe6": {"Vzz_1e21_V_per_m2": -0.06, "asymmetry": 0.0}, "Si1": {"Vzz_1e21_V_per_m2": -0.12, "asymmetry": 0.0}, "Si2": {"Vzz_1e21_V_per_m2": -0.18, "asymmetry": 0.0}}}, "ground_state": {"method": "r²SCAN", "program": "dft", "energy_above_hull_meV_per_atom": 17, "magnetic_order": "antiferromagnetic"}, "notes_on_the_results": {"notes": ["By Löwdin's projections, V's d orbitals hold 3.99 electrons, and dxy + dx²−y² − (dxz + dyz)/2 − dz² is −0.01, with z along the axis of Vzz. These counts move charge from anions to cations, so they compare only between sites with like neighbours, and to about 0.03 electron. A positive imbalance makes Vzz more positive, but uneven p orbitals, which aren't counted, often outweigh it.", "At Fe1, Fe2, Fe3, Fe4, Fe5, Fe6, Si1 and Si2, a coarser mesh of k-points may change the gradient by up to a quarter, or by 0.04 × 10²¹ V/m² where it is small."]}, "run_times": {"this_property": ["r²SCAN single point with electric field gradients, 2 runs (32 atoms, spin-polarised): 75 s (196 k-points) and 2.5 min (361 k-points) on 16 vCPUs (Intel Xeon).", "r²SCAN single point (32 atoms, 784 k-points, spin-polarised): 5.4 min on 16 vCPUs (Intel Xeon).", "Together these used 2.5 vCPU-hours."]}}